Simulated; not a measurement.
{"formula": "Sr2Hf3O8", "space_group": "C2/m", "property": "lattice thermal conductivity", "of": {"temperature_K": 600}, "method": {"name": "the phonons' Boltzmann equation with three-phonon, four-phonon and isotope scattering, and wave-like tunnelling between branches, on forces from r²SCAN", "program": "The DFT code, phono3py 4.13 and FourPhonon 1.3, with our own scripts for the force constants", "known_error": "In our test of r²SCAN near 300 K on 7 crystals with such strongly damped phonons, it was typically a factor of 1.4 from the measured value, and mostly too low."}, "notes": ["The crystal is taken as perfectly ordered, and any mixing of its elements on one kind of site, as in a solid solution, would usually lower the conductivity, and greatly if their masses differ widely.", "The conductivity is a mean over directions, for the perfect lattice as it is at 0 K, whether or not that survives to this temperature.", "The force constants were fitted to the forces in 108 randomly displaced supercells, with Born charges found by perturbation theory with r²SCAN.", "The strongest bonds set the cubic forces' share, which says little of a loosely held atom.", "The carriers' medians are weighted by the heat that each mode carries, and that of the free path needn't be the product of the other two. These medians follow whichever modes still carry the heat, so more scattering can raise them.", "Branches are counted from the lowest at each wavevector.", "The phonons' mesh has 630 wavevectors, and a listed mode's share of the heat is that of all its equivalent wavevectors together. The modes nearest Γ also stand for the longer waves that the mesh misses, so their shares, and those of the lowest frequencies, depend on the mesh.", "Tunnelling between branches is in the conductivity, and is left out of the shares of the heat and of the medians.", "The grains' walls are taken to scatter every phonon. The values by axis within one grain have the bulk crystal's tunnelling.", "An element's sites are numbered in the order in which the structure lists them.", "Wavevectors q are in the reciprocal axes of the conventional cell.", "The values leave out spin–orbit coupling.", "The remaining notes are on the crystal's structure and ground state.", "The gap in r²SCAN is typically 20 to 30% too narrow, by our tests."], "caution": "Some of these results are doubtful; see the notes after them.", "values": {"conductivity_W_per_m_K": 3.5, "conductivity_by_axis_W_per_m_K": {"a": 2.7, "b": 3.7, "c": 4.2}, "principal_conductivities_W_per_m_K": [2.6, 3.7, 4.2], "isotopically_pure_conductivity_W_per_m_K": 3.5, "conductivity_in_100_nm_grains_W_per_m_K": 2.5, "conductivity_by_axis_within_one_100_nm_grain_W_per_m_K": {"a": 1.8, "b": 2.7, "c": 3.0}, "frequency_below_which_heat_is_carried_in_100_nm_grains_cm-1": {"50%": 58, "90%": 191}, "percent_of_heat_by_the_lowest_three_branches_in_100_nm_grains": 72, "lattice_thermal_diffusivity_mm2_per_s": 1.4, "isochoric_heat_capacity_MJ_per_m3_K": 2.56, "heat_carriers": {"median_free_path_nm": 31, "median_speed_km_per_s": 2.6, "median_lifetime_ps": 11, "percent_of_heat_capacity_that_carries_half_the_heat": 0.51}, "frequency_below_which_heat_is_carried_cm-1": {"50%": 48, "90%": 145}, "percent_of_heat_by_frequency_cm-1": {"0 to 25": 13, "25 to 50": 40, "50 to 75": 23, "75 to 100": 8, "100 to 125": 4, "125 to 150": 3, "150 to 175": 2, "175 to 200": 1, "200 to 225": 1, "225 to 250": 1, "over 250": 5}, "percent_of_heat_by_branch": {"1": 25, "2": 29, "3": 27, "4": 2, "5": 2, "6": 2, "7 to 39": 14}, "modes_that_carry_the_most_heat": [{"branch": 3, "at": "q = (1/5, 0, 0)", "equivalent_wavevectors": 2, "frequency_cm-1": 28, "speed_km_per_s": 4.6, "lifetime_ps": 56, "percent_of_heat": 3.9}, {"branch": 3, "at": "q = (0, 0, 1/9)", "equivalent_wavevectors": 2, "frequency_cm-1": 39, "speed_km_per_s": 5.4, "lifetime_ps": 28, "percent_of_heat": 3.3}, {"branch": 3, "at": "q = (0, 1/7, 0)", "equivalent_wavevectors": 2, "frequency_cm-1": 42, "speed_km_per_s": 5.6, "lifetime_ps": 20, "percent_of_heat": 2.8}, {"branch": 1, "at": "q = (1/5, 0, −1/9)", "equivalent_wavevectors": 2, "frequency_cm-1": 18, "speed_km_per_s": 2.6, "lifetime_ps": 92, "percent_of_heat": 2.5}, {"branch": 3, "at": "q = (1/5, 1/7, 0)", "equivalent_wavevectors": 4, "frequency_cm-1": 48, "speed_km_per_s": 5.2, "lifetime_ps": 13, "percent_of_heat": 2.4}, {"branch": 3, "at": "q = (1/5, 1/7, −1/9)", "equivalent_wavevectors": 4, "frequency_cm-1": 56, "speed_km_per_s": 5.1, "lifetime_ps": 13, "percent_of_heat": 2.3}, {"branch": 2, "at": "q = (1/5, 1/7, 0)", "equivalent_wavevectors": 4, "frequency_cm-1": 27, "speed_km_per_s": 2.9, "lifetime_ps": 38, "percent_of_heat": 2.3}, {"branch": 3, "at": "q = (1/5, 0, −1/9)", "equivalent_wavevectors": 2, "frequency_cm-1": 42, "speed_km_per_s": 5.4, "lifetime_ps": 19, "percent_of_heat": 2.2}], "heat_capacity_weighted_anharmonic_linewidth_percent_of_frequency": 4.3, "cubic_forces_at_classical_thermal_displacements_percent_of_harmonic": 21, "four_phonon_percent_of_heat_carrying_phonons_scattering": 7, "tunnelling_percent_of_conductivity": 12}, "structure": {"cell": {"a": 11.859, "b": 6.515, "c": 5.451, "beta": 110.71}, "sites": [["Sr", "4i", 0.2798, 0, 0.8409], ["Hf", "2a", 0, 0, 0], ["Hf", "4h", 0, 0.2629, 0.5], ["O", "4i", 0.0961, 0, 0.4071], ["O", "4i", 0.3969, 0, 0.5445], ["O", "8j", 0.1027, 0.2169, 0.8912]], "relaxed_in": "r²SCAN", "starting_structure": "a calculated one from the Alexandria database"}, "ground_state": {"method": "r²SCAN", "program": "dft", "energy_above_hull_meV_per_atom": 69, "magnetic_order": "none"}, "notes_on_the_results": {"notes": ["The direction of the lowest principal value lies 5° from the normal to b and c.", "The conductivity would be 7% higher without four-phonon scattering, and unchanged in the relaxation-time approximation.", "Our own correction for the longest sound waves, which phono3py's mesh samples poorly, gives 14% of the conductivity.", "Tunnelling isn't calculated again for the mean values without four-phonon scattering, with one isotope of each element and in grains, but is held at 0.42 W/(m K).", "By the fitted force constants, the lowest optical mode at Γ is 89 cm⁻¹, moving the atoms mostly along a, with 82% of its kinetic energy on Hf (82% on Hf2) and 15% on Sr; and the lowest mode of the waves that double the cell, at the zone-boundary point q = (1, 0, 0), is 48 cm⁻¹, moving the atoms mostly along b, with 84% of its kinetic energy on Hf (63% on Hf2 and 20% on Hf1) and 14% on O.", "At 600 K its phonons are strongly damped. Heat then also shifts their frequencies, which is left out, and can change the value by a third or more.", "A separate calculation of its harmonic spectrum, by frozen waves, found no imaginary mode at its own wavevectors."]}, "run_times": {"this_property": ["Drawing of randomly displaced supercells: 2 s on 4 vCPUs (AMD EPYC).", "r²SCAN single point, 72 runs: from 13 s (39 atoms, 4 k-points) to 46 s (65 atoms, 4 k-points) on 4 vCPUs (AMD EPYC), summing to 33 min.", "r²SCAN single point, 40 runs: from 10 s (52 atoms, 2×2×2 k-mesh) to 30 s (65 atoms, 12 k-points) on 16 vCPUs (AMD EPYC), summing to 11 min.", "r²SCAN DFPT permittivity and Born charges with their ground state (13 atoms, 48 k-points, further k-points of its own for the field's response): 15 s on 16 vCPUs (AMD EPYC).", "phono3py and FourPhonon, phonon Boltzmann transport with three-phonon scattering and randomly sampled four-phonon processes, after a fit of force constants to given forces (13 atoms, 630 three-phonon q-points): 4.9 min on 16 vCPUs (Intel Xeon).", "Together these used 6.4 vCPU-hours."]}}